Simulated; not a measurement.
{"formula": "MgZn4S5", "space_group": "P3m1", "property": "point defect", "of": {"defect": "S vacancy", "site": ["S", "1a", 0, 0, 0.1269]}, "method": {"name": "HSE06 supercell at one k-point, with the atoms held where r²SCAN left them after a search in PBEsol, and corrected for its size", "program": "VASP 6.6.1, with our DFT code for the band gap and the permittivities, and pydefect 0.10.1 for the correction", "known_error": "Seven anion vacancies' levels were 0.5 eV from measured ones on average."}, "notes": ["Only the nearest neighbours are listed, so longer bonds may be left out.", "The remaining notes are on the crystal's structure and ground state.", "The gap in r²SCAN is typically 20 to 30% too narrow, by our tests."], "caution": "Some of these results are doubtful; see the notes after them.", "values": {"host_band_gap_eV": 3.45, "stable_charges": [2, 0, -1, -2], "transition_levels": [{"charges": "+2/0", "above_valence_band_eV": 1.78, "below_conduction_band_eV": 1.67}, {"charges": "0/-1", "above_valence_band_eV": 3.22, "below_conduction_band_eV": 0.23}, {"charges": "-1/-2", "above_valence_band_eV": 3.44, "below_conduction_band_eV": 0.01}]}, "structure": {"cell": {"a": 3.844, "c": 31.549}, "sites": [["Mg", "1a", 0, 0, 0], ["Mg", "1a", 0, 0, 0.2048], ["Zn", "1a", 0, 0, 0.4055], ["Zn", "1a", 0, 0, 0.6023], ["Zn", "1a", 0, 0, 0.7991], ["Zn", "1b", "1/3", "2/3", 0.1022], ["Zn", "1b", "1/3", "2/3", 0.3071], ["Zn", "1b", "1/3", "2/3", 0.5039], ["Zn", "1b", "1/3", "2/3", 0.7007], ["Zn", "1b", "1/3", "2/3", 0.8974], ["S", "1a", 0, 0, 0.1269], ["S", "1a", 0, 0, 0.3313], ["S", "1a", 0, 0, 0.5281], ["S", "1a", 0, 0, 0.725], ["S", "1a", 0, 0, 0.9221], ["S", "1b", "1/3", "2/3", 0.0283], ["S", "1b", "1/3", "2/3", 0.2331], ["S", "1b", "1/3", "2/3", 0.4297], ["S", "1b", "1/3", "2/3", 0.6266], ["S", "1b", "1/3", "2/3", 0.8233]], "relaxed_in": "r²SCAN", "starting_structure": "a calculated one from the Alexandria database"}, "ground_state": {"method": "r²SCAN", "program": "our DFT code", "energy_above_hull_meV_per_atom": 18, "magnetic_order": "none"}, "notes_on_the_results": {"notes": ["Charges from +2 to −2 were calculated, in a supercell of 180 atoms whose images lie 11.5 Å apart. There, at one mean-value k-point, away from Γ, VASP relaxed 16 defect structures with PBEsol, and then, with r²SCAN, the best at each charge that the defect held. A relaxation stops, often at its first step in the second functional, once it is predicted to gain under 4 meV more in the first or 8 meV in the second, and that gain is counted. One that runs out of steps may have up to 50 meV left. The size correction (after Kumagai and Oba) uses a static permittivity of 8.0 to 8.2 by axis. Of three sites it is on the one that is lowest at a charge of +2, by 0.07 and 0.20 eV in PBEsol. Its other charges were started only there, and on another site its levels may differ. Of the ten sites that S has, only three were calculated.", "VASP then ran HSE06 on five of the defect's structures and on the perfect cell, with the atoms held. Those are the states that were stable in r²SCAN or might become so, and the hybrid hasn't tested any other charge. The valence-band top is the perfect cell's highest level, moved by r²SCAN's step from its k-point to the true top, and the gap of 3.5 eV is HSE06's by our DFT code.", "As the Fermi level rises through the gap, the defect's charge goes from +2 to 0, then −1, then −2. (+2/0) lies 1.78 eV above the valence-band top and 1.67 eV below the conduction-band bottom. It takes more than one electron at once (negative U), and there the charge +1 lies 0.43 eV higher. (0/−1) lies 3.22 eV above the valence-band top and 0.23 eV below the conduction-band bottom. (−1/−2) lies 3.44 eV above the valence-band top and 0.01 eV below the conduction-band bottom.", "Counting from the valence-band top, the study from r²SCAN's energies, in the same gap, has (+2/0) at 1.79 eV; (0/−1) at 3.12 eV; (−1/−2) at 3.34 eV.", "At a charge of +2, one Mg atom nearby moves 1.3 Å away from the site, and then has 4 S at 2.32 to 2.60 Å. At a charge of 0, its 3 nearest Zn (at first 2.35 Å away) move by up to 0.5 Å outwards and 0.5 Å inwards, and its nearest Mg (at first 2.46 Å away) moves about 0.3 Å inwards. At a charge of −1, with one unpaired electron and 48% of the atoms' spin on two Zn, its 3 nearest Zn (at first 2.35 Å away) move by 0.3 to 0.6 Å inwards, and its nearest Mg (at first 2.46 Å away) moves about 0.45 Å inwards. At a charge of −2, its 3 nearest Zn (at first 2.35 Å away) move about 0.5 Å inwards, and its nearest Mg (at first 2.46 Å away) moves about 0.45 Å inwards.", "That near the conduction-band bottom, and at so high a charge, (−1/−2) may not lie in the gap at all, given the error of the correction for the cell's size.", "The charge −1 is stable by only 0.11 eV, which is within this method's error, so it may not be stable at all. HSE06 often makes so wide a gap too narrow, by a few tenths of an eV or, in the widest, by over 2 eV, so levels may lie further from one edge or both than is given, and one just inside the true gap may be missed."]}, "run_times": {"this_property": ["Our DFT code, r²SCAN single point (20 atoms, 36 k-points): 17 s on 4 vCPUs (AMD EPYC).", "Our DFT code, HSE06 single point (20 atoms, 36 k-points): 94 s on 16 vCPUs (AMD EPYC).", "Our DFT code, r²SCAN single point with band energies (20 atoms, 64 k-points, bands at 4 k-points): 37 s on 4 vCPUs (AMD EPYC).", "Our DFT code, r²SCAN DFPT Γ-point phonons, permittivity and Born charges with their ground state (20 atoms, 49 k-points, further k-points of its own for the field's response): 2.1 min on 16 vCPUs (AMD EPYC).", "pydefect, finite-size charge corrections, 20 runs: 2 to 5 s each on 4 vCPUs (AMD EPYC), summing to 74 s.", "Its runs, timed or not, include those on the perfect crystal, and the semilocal search for the defect's structures."]}}